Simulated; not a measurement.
{"formula": "BiAsSe3", "space_group": "P2_1/m", "property": "dielectric response", "method": {"name": "r²SCAN perturbation theory for the field, and r²SCAN+rVV10 finite displacements for the vibrations, at 0 K", "program": "dft", "known_error": "In our tests of r²SCAN on salts of Pb or Bi, without spin–orbit coupling, the electronic permittivity was typically 26% too low where it was over 10 (6 crystals)."}, "notes": ["The indices and the reflectance, at normal incidence, hold well below the gap and above the vibrations, and the polarisability is by Clausius and Mossotti's relation. A single permittivity is a mean over directions, and the single index and the reflectance follow from the mean electronic permittivity. The principal indices are listed lowest first, and the birefringence is their spread.", "Tensors have x along a and y in the plane of a and b, and a Born tensor is that of the atom at its site's listed position, with a row for each direction of the field. An element's sites are numbered in the structure's order.", "The listed frequencies are harmonic, at Γ and transverse, with each degenerate set given once, and a negative one is imaginary. Stability away from Γ wasn't calculated.", "The remaining notes are on the crystal's structure and ground state.", "Without spin–orbit coupling, the gap in r²SCAN+rVV10 of a compound of Pb, Bi or Po can be far wider than the real one, as it is in PbTe and Bi₂Te₃.", "With spin–orbit coupling a gap in r²SCAN+rVV10 is usually too narrow, so it needn't be nearer the real one than the gap without."], "caution": "Some of these results are doubtful; see the notes after them.", "structure": {"cell": {"a": 7.271, "b": 4.131, "c": 10.79, "beta": 108.06}, "sites": [["Bi", "2e", 0.2299, 0.25, 0.4986], ["As", "2e", 0.6315, 0.25, 0.14], ["Se", "2e", 0.0034, 0.25, 0.666], ["Se", "2e", 0.3005, 0.25, 0.0021], ["Se", "2e", 0.5091, 0.25, 0.3353]], "relaxed_in": "r²SCAN+rVV10", "starting_structure": "a calculated one from the Alexandria database"}, "values": {"static_permittivity": null, "electronic_permittivity": 13.3, "ionic_permittivity": null, "refractive_index": 3.65, "principal_refractive_indices": [3.117, 3.672, 4.102], "birefringence": 0.986, "reflectance_below_the_gap": 0.325, "electronic_polarisability_Å3_per_formula_unit": 29.6, "static_permittivity_tensor": null, "electronic_permittivity_tensor": [[9.93, 0, -1.22], [0, 13.5, 0], [-1.22, 0, 16.6]], "born_charges_e": [{"site": "Bi", "mean": 4.77, "tensor": [[5.17, 0, -0.01], [0, 6.06, 0], [0.15, 0, 3.08]]}, {"site": "As", "mean": 3.47, "tensor": [[0.21, 0, -0.35], [0, 3.75, 0], [0.48, 0, 6.44]]}, {"site": "Se1", "mean": -3.02, "tensor": [[-3.04, 0, -0.28], [0, -3.58, 0], [-0.44, 0, -2.44]]}, {"site": "Se2", "mean": -1.94, "tensor": [[-0.05, 0, 0.07], [0, -3.96, 0], [-1.91, 0, -1.83]]}, {"site": "Se3", "mean": -3.27, "tensor": [[-2.3, 0, 0.57], [0, -2.26, 0], [1.72, 0, -5.25]]}], "infrared_active_frequencies_cm-1": [-46, 40, 58, 78, 107, 110, 128, 134, 143, 152, 182, 263], "permittivity_that_each_adds": null, "other_optical_frequencies_cm-1": [37, 46, 54, 66, 80, 83, 103, 105, 123, 124, 135, 146, 158, 209, 247], "highest_polar_longitudinal_frequency_cm-1": 266}, "ground_state": {"method": "r²SCAN+rVV10", "program": "dft", "energy_above_hull_meV_per_atom": 133, "magnetic_order": "none"}, "notes_on_the_results": {"notes": ["The least direct gap is only 0.91 eV in r²SCAN+rVV10, whose gaps are usually too narrow, and spin–orbit coupling is left out, so the electronic permittivity and the figures that follow from it may be far off.", "The static permittivity is too unsure to count as a result. A vibration at Γ is imaginary, at 46i cm⁻¹, so in r²SCAN+rVV10 the crystal would distort, unless zero-point motion or heat holds it. The ions' response holds only at a minimum. Moving the atoms along the vibration at 46i cm⁻¹ would lower the space group to P2_1. From the electrons and the real vibrations alone, the static permittivity would be 44.5 along b, and from 20.2 to 42.2 in the plane of a and c, with a mean of 35.6. That leaves out a polar vibration that came out imaginary or at zero, so a real crystal's value may be far higher for a field along that vibration's dipole.", "The lowest optical vibration's kinetic energy is 89% Se, and the highest one's 52% As and 47% Se.", "By site, the lowest vibration's kinetic energy is 61% Se2 and 22% Se3.", "The structure's symmetry forbids piezoelectricity."]}, "run_times": {"this_property": ["r²SCAN+rVV10 finite-difference Γ-point phonons with their ground state (10 atoms, 80 k-points): 2.2 min on 16 vCPUs (Intel Xeon).", "r²SCAN DFPT permittivity and Born charges with their ground state (10 atoms, 80 k-points, further k-points of its own for the field's response): 1.7 min on 16 vCPUs (Intel Xeon).", "Together these used 63 vCPU-minutes."]}}